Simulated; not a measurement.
{"formula": "Li2ZnSnS4", "space_group": "Pc", "property": "effective masses", "method": {"name": "r²SCAN without spin–orbit coupling or phonons, as the bare bands' conductivity masses, averaged over each edge's carriers at 300 K", "program": "The DFT code and BoltzTraP2 26.3.1", "known_error": "In our tests against HSE06 with spin–orbit coupling, r²SCAN's mean masses were 8% off for the electrons of 12 semiconductors and 13% off for the holes of nine, which were mostly too light."}, "notes": ["A carrier's mass is the harmonic mean over directions.", "The distance to the next band is the least at one k-point, among the states within 0.1 eV of the edge.", "Spin–orbit coupling on its heavy atoms can change the masses markedly.", "The remaining notes are on the crystal's structure and ground state.", "The gap in r²SCAN is typically 20 to 30% too narrow, by our tests."], "structure": {"cell": {"a": 6.393, "b": 6.734, "c": 10.211, "beta": 128.72}, "sites": [["Li", "2a", 0, 0.1633, 0], ["Li", "2a", 0.253, 0.3346, 0.7535], ["Zn", "2a", 0.7475, 0.3263, 0.2506], ["Sn", "2a", 0.4989, 0.1724, 0.5024], ["S", "2a", 0.116, 0.1799, 0.4964], ["S", "2a", 0.3832, 0.3271, 0.2529], ["S", "2a", 0.6262, 0.1657, 0.0087], ["S", "2a", 0.866, 0.3446, 0.7487]], "relaxed_in": "r²SCAN", "starting_structure": "a calculated one from the Materials Project"}, "values": {"electron_mass_mₑ": 0.48, "electron_masses_by_direction_mₑ": {"at 5° from the normal to the ab plane": 0.41, "at 5° from a": 0.43, "along b": 0.66}, "electron_density_of_states_mass_mₑ": 0.46, "effective_density_of_conduction_states_at_300_K_per_cm3": 7.7e+18, "conduction_bottom_at": "Γ", "distance_to_the_next_conduction_band_eV": 0.31, "hole_mass_mₑ": 1.4, "hole_masses_by_direction_mₑ": {"along b": 0.88, "at 3° from a": 1.8, "at 3° from the normal to the ab plane": 2.1}, "hole_density_of_states_mass_mₑ": 1.7, "effective_density_of_valence_states_at_300_K_per_cm3": 5.5e+19, "valence_top_at": "Γ", "distance_to_the_next_valence_band_eV": 0.01}, "ground_state": {"method": "r²SCAN", "program": "dft", "energy_above_hull_meV_per_atom": 0, "magnetic_order": "none"}, "run_times": {"this_property": ["r²SCAN single point with band energies, 6 runs (16 atoms, 36 k-points): from 10 s (bands at 52 k-points) to 35 s (bands at 320 k-points) on 16 vCPUs (AMD EPYC), summing to 2.3 min.", "BoltzTraP2, band interpolation and Boltzmann transport (16 atoms, 6 bands, 615 irreducible k-points): 19 s on 4 vCPUs (AMD EPYC).", "Together these used 38 vCPU-minutes."]}}